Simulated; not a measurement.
{"formula": "HfGa7", "space_group": "Fm-3m", "property": "orbital make-up of the electronic states", "method": {"name": "r²SCAN, with Löwdin's projections of the states", "program": "our DFT code", "known_error": "In our tests on 61 crystals, our DFT code and VASP agreed within 0.05 eV on a centre and 1 point on a share nine times in ten, but another choice of orbitals often changes a share by 10 to 60% of itself, and typically moves a centre by 0.1 eV, or by 0.3 for an early metal's d and 0.7 for a metal's p."}, "notes": ["Our DFT code projects the states on free atoms' orbitals, made orthogonal by Löwdin's method, and our own script averages over energy, so counts and shares are approximate.", "A shell's centre is the mean energy of the middle 80% of its filled states, over all its element's atoms, and its marks are the means around their 10% and 90% points. Its count includes its share of the bonds, so a formally empty shell has one too.", "Energies are from the Fermi level, and states are counted down to −17 eV. A shell may have gaps between its marks, so its centre is a mean and needn't be a level. Weight in a distant band can pull a mark far out, and the centre too.", "Densities of states are of both spins, and are converged to about 5%, except beside narrow peaks and in dips. Those at the Fermi level are averaged over about 0.1 eV, so beside a steep edge they take in its tail.", "The rest of the states lies in shells that aren't named, such as most elements' outer s, or in no orbital, as between the atoms. Most metals' empty p shells aren't projected on, so their neighbours' counts and shares take in part of that weight.", "These states are calculated without spin–orbit coupling, which would split Hf 5d."], "structure": {"cell": {"a": 8.223}, "sites": [["Hf", "4a", 0, 0, 0], ["Ga", "4b", 0.5, 0.5, 0.5], ["Ga", "24d", 0, 0.25, 0.25]], "relaxed_in": "r²SCAN", "starting_structure": "a calculated one from the Alexandria database"}, "values": {"filled_shells": {"Hf 5d": {"electrons_per_atom": 3.2, "centre_eV": -2.83, "lower_mark_eV": -6.9, "upper_mark_eV": -0.5}, "Ga 4s": {"electrons_per_atom": 1.1, "centre_eV": -5.78, "lower_mark_eV": -10.4, "upper_mark_eV": -1.2}, "Ga 4p": {"electrons_per_atom": 1.9, "centre_eV": -4.46, "lower_mark_eV": -9.5, "upper_mark_eV": -0.8}}, "states_at_the_fermi_level_per_eV_per_atom": 0.38, "mean_states_per_eV_per_atom_in_ranges_from_the_fermi_level": {"−1.5 to 0 eV": 0.35, "−0.3 to 0 eV": 0.33, "0 to 0.3 eV": 0.53, "0 to 1.5 eV": 0.48}, "shares_at_the_fermi_level_percent": {"Ga 4p": 56, "Ga 4s": 21, "Hf 5d": 20, "the rest": 4}, "states_at_the_fermi_level_per_eV_per_atom_of_its_element": {"Hf 5d": 0.59, "Ga 4s": 0.091, "Ga 4p": 0.24}}, "ground_state": {"method": "r²SCAN", "program": "our DFT code", "energy_above_hull_meV_per_atom": 133, "magnetic_order": "none"}, "notes_on_the_results": {"notes": ["Within 1.5 eV of the Fermi level the density of states, per eV and atom and averaged over about 0.1 eV, is highest (0.58) at +0.95 eV. Within 1.5 eV of the Fermi level it is lowest (0.27) at −1.35 eV."]}, "run_times": {"this_property": ["Our DFT code, r²SCAN single point with density of states (8 atoms, 8×8×8 k-mesh, 14×14×14 k-mesh for the density of states): 24 s on 4 vCPUs (AMD EPYC)."]}}